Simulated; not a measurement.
{"formula": "Ca2GaGeAs", "space_group": "P2_1/m", "property": "Bader charges", "method": {"name": "r²SCAN+rVV10, with Bader's analysis of the density", "program": "our DFT code", "known_error": "In our tests on over 100 crystals, our DFT code's and VASP's mean charges of an element differed by 0.01 e in the median, and by about 0.3 e at most, in perchlorates, where our DFT code's match a calculation with all the electrons."}, "notes": ["A Bader charge is not an oxidation state: in a salt it's usually smaller, and in an alloy it also counts how the atoms share the space.", "Our own script averages the atoms' charges, and gives any maximum of the density on a bond between two like atoms of a non-metal or metalloid to those atoms.", "Electrons between the atoms, as in an electride, count as an atom's unless the density has a maximum there."], "caution": "The crystal's structure or ground state is in some doubt; see the notes after the results.", "structure": {"cell": {"a": 7.307, "b": 4.13, "c": 8.843, "beta": 106.91}, "sites": [["Ca", "2e", 0.1707, 0.25, 0.4033], ["Ca", "2e", 0.2334, 0.25, 0.9675], ["Ga", "2e", 0.4922, 0.25, 0.7258], ["Ge", "2e", 0.7024, 0.25, 0.304], ["As", "2e", 0.8294, 0.25, 0.8223]], "relaxed_in": "r²SCAN+rVV10", "starting_structure": "a calculated one from the Alexandria database"}, "values": {"mean_charges_e": {"Ca": 1.42, "Ga": 0.03, "Ge": -1.27, "As": -1.6}, "mean_basin_volumes_Å3": {"Ca": 15.2, "Ga": 23.2, "Ge": 38.6, "As": 35.3}}, "ground_state": {"method": "r²SCAN+rVV10", "program": "our DFT code", "energy_above_hull_meV_per_atom": 110, "magnetic_order": "none"}, "notes_on_the_results": {"notes": ["The remaining notes are on the crystal's structure and ground state.", "The ground state's bands, in r²SCAN+rVV10, touch or overlap only slightly, and that functional can close a real gap."]}, "run_times": {"this_property": ["Our DFT code, r²SCAN+rVV10 single point with Bader charges (10 atoms, 320 k-points): 19 s on 16 vCPUs (AMD EPYC)."]}}